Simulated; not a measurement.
{"formula": "CdGeAs2", "space_group": "I-42d", "property": "Bader charges", "method": {"name": "r²SCAN+rVV10, with Bader's analysis of the density", "program": "our DFT code", "known_error": "In our tests on over 100 crystals, our DFT code's and VASP's mean charges of an element differed by 0.01 e in the median, and by about 0.3 e at most, in perchlorates, where our DFT code's match a calculation with all the electrons."}, "notes": ["A Bader charge is not an oxidation state: in a salt it's usually smaller, and in an alloy it also counts how the atoms share the space.", "Our own script averages the atoms' charges, and gives any maximum of the density on a bond between two like atoms of a non-metal or metalloid to those atoms."], "caution": "The crystal's structure or ground state is in some doubt; see the notes after the results.", "values": {"mean_charges_e": {"Cd": 0.55, "Ge": 0.54, "As": -0.55}, "mean_basin_volumes_Å3": {"Cd": 22.9, "Ge": 19.4, "As": 28.7}}, "structure": {"cell": {"a": 5.956, "c": 11.243}, "sites": [["Cd", "4a", 0, 0, 0], ["Ge", "4b", 0, 0, 0.5], ["As", "8d", 0.2784, 0.25, 0.125]], "relaxed_in": "r²SCAN+rVV10", "starting_structure": "a calculated one from the Materials Project"}, "ground_state": {"method": "r²SCAN+rVV10", "program": "our DFT code", "energy_above_hull_meV_per_atom": 0, "magnetic_order": "none"}, "notes_on_the_results": {"notes": ["The remaining notes are on the crystal's structure and ground state.", "In r²SCAN+rVV10, a gap as narrow as this crystal's is often half the real one, or less."]}, "run_times": {"this_property": ["Our DFT code, r²SCAN+rVV10 single point with Bader charges (8 atoms, 200 k-points): 24 s on 4 vCPUs (AMD EPYC)."]}}